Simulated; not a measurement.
{"formula": "CrSbSe2", "space_group": "R-3m", "property": "relaxed structure and formation energy", "method": {"name": "r²SCAN", "program": "dft", "known_error": "On magnetic metals in our tests, it missed measured formation enthalpies by 0.08 eV per atom and volumes by 2% on average. Its competing phases and elements may have used any of our builds. Put on one zero, their energies agreed within 0.13 meV per atom in nine of ten, but about one magnetic run in fifty ended in another state."}, "notes": ["A learned potential took the relaxation's first steps, and DFT finished it. No distortion of lower symmetry was looked for, except any that an order of spins or orbitals brings, so the crystal may be unstable against one.", "The values with spin–orbit coupling rest on a further run, with no atom moved and the spins started along c. All the others leave it out.", "The hull is built from a list of measured and predicted phases of these elements, in the same method. Most of those were relaxed by a learned potential and then loosely by DFT, which in a few left the potential's cell as it was.", "In our tests the cohesive energies of 22 transition metals missed by 0.4 eV per atom on average, and a compound carries its elements' errors in proportion.", "The states at the Fermi level are averaged over about 0.1 eV.", "Our list of phases has no other structure of this formula, so none was compared.", "Without a U, r²SCAN can turn an insulating sulfide or selenide with moments into a metal, as r²SCAN did GaV₄S₈ in our tests, though most such metals had no gap in HSE06 either.", "r²SCAN can give a metal moments that are too large, or that the real one lacks, and can choose the wrong order."], "caution": "Some of these results are doubtful; see the notes after them.", "values": {"formation_energy_eV_per_atom": -0.499, "energy_above_hull_meV_per_atom": 91, "cohesive_energy_eV_per_atom": 3.27, "band_gap_eV": 0.0, "states_at_fermi_level_per_eV_per_atom": 0.17, "unenhanced_sommerfeld_coefficient_mJ_per_K2_per_mol_of_atoms": 0.39, "density_g_per_cm3": 5.76, "volume_Å3_per_atom": 23.92, "magnetic_order": "antiferromagnetic", "kind_of_order_is_decided_in_this_method": false, "net_moment_μB_per_formula_unit": 0.0, "formation_energy_with_spin_orbit_eV_per_atom": -0.497, "band_gap_with_spin_orbit_eV": 0.0, "states_at_fermi_level_with_spin_orbit_per_eV_per_atom": 0.17, "dimensions_of_bonding": 3, "is_polar": false, "nearest_neighbours_Å": {"Cr–Se": 2.51, "Sb–Se": 2.83}, "neighbours": {"Cr": "6 Se at 2.51 Å [CrSe₆ octahedron]", "Sb": "2 Se at 2.83 Å (180° apart)", "Se": "3 Cr at 2.51 Å and 1 Sb at 2.83 Å"}, "shortest_distances_of_other_pairs_Å": {"Cr–Cr": 3.62, "Sb–Sb": 3.62}, "lowest_mixture_of_other_formulas": [{"formula": "Cr2Se3", "space_group": "R-3", "share_of_atoms": 0.417, "formation_energy_eV_per_atom": -0.834, "structure_is_from": "the Materials Project"}, {"formula": "CrSbSe3", "space_group": "Pnma", "share_of_atoms": 0.417, "formation_energy_eV_per_atom": -0.582, "structure_is_from": "the Materials Project"}, {"formula": "Sb", "share_of_atoms": 0.167}], "energy_above_that_mixture_meV_per_atom": 91}, "structure": {"cell": {"a": 3.62, "c": 25.3}, "sites": [["Cr", "3a", 0, 0, 0], ["Sb", "3b", 0, 0, 0.5], ["Se", "6c", 0, 0, 0.388]], "relaxed_in": "r²SCAN", "before_relaxation": {"source": "a calculated one from the Alexandria database", "space_group": "R-3m", "cell": {"a": 3.625, "c": 25.471}, "sites": [["Cr", "3a", 0, 0, 0], ["Sb", "3b", 0, 0, 0.5], ["Se", "6c", 0, 0, 0.3879]]}}, "notes_on_the_results": {"notes": ["Through its 6 Se, Cr shares edges with 6 Cr. That count leaves out Sb.", "The formation energy is relative to antiferromagnetic bcc Cr, rhombohedral Sb and trigonal Se.", "The magnetic order is undecided, since the lowest states are too close to rank with confidence."]}, "run_times": {"relaxation_and_ground_state": ["The learned potential PET-OMat, first guess at the structure, which DFT may not use (4 atoms): 7 s on 4 vCPUs (Intel Xeon).", "r²SCAN single point, 7 runs: from 6 s (4 atoms, 100 k-points, spin-polarised) to 17 s (4 atoms, 1,600 k-points, spin-polarised, light settings) on 4 vCPUs (AMD EPYC), summing to 72 s.", "r²SCAN single point, 8 runs (spin-polarised): from 7 s (8 atoms, 200 k-points, light settings) to 76 s (16 atoms, 800 k-points) on 16 vCPUs (AMD EPYC), summing to 2.9 min.", "r²SCAN relaxation (4 atoms, 400 k-points, spin-polarised, 5 steps): 15 s on 4 vCPUs (AMD EPYC).", "r²SCAN relaxation, 5 runs (spin-polarised): from 26 s (4 atoms, 2,700 k-points, 5 steps) to 2.3 min (16 atoms, 800 k-points, 7 steps) on 16 vCPUs (AMD EPYC), summing to 4.1 min.", "r²SCAN single point with band energies (8 atoms, 1,600 k-points, bands at 148 k-points, spin-polarised): 32 s on 16 vCPUs (AMD EPYC).", "r²SCAN single point with density of states (8 atoms, 121 k-points, 968-point k-mesh for the density of states, spin-polarised): 11 s on 16 vCPUs (AMD EPYC).", "r²SCAN+SOC single point with density of states (8 atoms, 121 k-points, 968-point k-mesh for the density of states): 28 s on 16 vCPUs (AMD EPYC).", "Together these used 2.3 vCPU-hours."]}}